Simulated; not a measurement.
{"material": "amorphous Si₇₈B₁₂Al₁₀ oxynitride with 16% N", "family": "silicate glasses and oxynitrides", "design": {"base": "Si", "second": "B", "second_percent": 12, "third": "Al", "third_percent": 10, "fourth": null, "fourth_percent": 0, "nitrogen": 16}, "nominal_atomic_percent": {"Al": 3.64, "B": 4.36, "N": 10.18, "O": 53.45, "Si": 28.36}, "method": "One cell of this glass, which learned potentials quenched from the melt and DFT then relaxed. One cell's values scatter about the glass's. Springs kept the hot anions from pairing. So fast a quench leaves more disorder than a real glass has, and the composition may really crystallise or unmix. VASP then calculated the cells in r²SCAN+rVV10 at one k-point, without spin. A cell counts as relaxed if no force is over 0.15 eV/Å. A learned potential proposes how the ions follow a strain or a field, and directions in which it slides are pinned. That can leave one cell's modulus a fifth too high. The moduli are Voigt's averages, an upper bound. Neighbours are counted within 1.32 times the cation's usual distance to its three nearest anions, and their means are over the cations. The mean bond length averages each kind of bond's median. The formation energy is from the elements' crystals and molecules, whose runs had their own cutoff and k-meshes, with no correction. The electrons' responses are plain r²SCAN's. The spectrum is of independent electrons on a finer mesh, with the empty bands raised by HSE06's shift. Tauc's line is fitted where α is 30,000 to 200,000 per cm, and no gap is given where it ends well below the cells' lowest transitions. The index is at 633 nm, from ε∞ in a finite field, with that spectrum's dispersion.", "check_against_measurements": {"summary": "Against measurements on dense films and bulk glasses of oxides and oxynitrides, this method's mean error, and its root-mean-square error in a change, were: density 1% low and 5% (45 cases); Young's modulus 18% low and 21% (29 cases); index 1% high and 3% (34 cases); dielectric constant κ 3% low and 37% (76 cases); Tauc gap 13% low and 23% (31 cases, and 1 with no value). Over amorphous materials of all sorts, they were 1% high and 2% for 50 bond lengths, and 1% high and 13% for 53 coordination numbers. No formation energy or thermal conductivity was compared.", "properties": {"density": {"bar": "met", "least_change_taken_as_resolved": "12%"}, "Young's modulus": {"bar": "missed, with an error in a change of 21% (23% among films), against a bar of 11% and 64% for predicting no change", "least_change_taken_as_resolved": "26%"}, "refractive index": {"bar": "missed, with an error in a change of 4.1% among films, against a bar of 3.5% and 19% for predicting no change", "least_change_taken_as_resolved": "7%"}, "dielectric constant κ": {"bar": "missed, with an error in a change of 37% (45% among films), against a bar of 15% and 90% for predicting no change", "least_change_taken_as_resolved": "57%"}, "Tauc gap": {"bar": "missed, with an error in a change of 23%, against a bar of 9% and 39% for predicting no change", "least_change_taken_as_resolved": "26%"}, "mean bond length": {"bar": "missed, with an error in a change of 2.7% among films, against a bar of 2% and 22% for predicting no change", "least_change_taken_as_resolved": "4%"}, "mean coordination number": {"bar": "missed, with an error in a change of 13% (15% among films), against a bar of 10% and 69% for predicting no change", "least_change_taken_as_resolved": "17%"}}}, "caution": "Some of these results are doubtful; see the notes after them.", "atoms_in_the_cell": {"Al": 3, "B": 5, "N": 10, "O": 53, "Si": 28}, "density_g_per_cm3": 2.256, "youngs_modulus_gpa": 72.931, "mean_coordination": 3.833, "mean_bond_length_angstrom": 1.626, "formation_energy_ev_per_atom": -2.531, "static_dielectric_constant": 4.343, "refractive_index": 1.544, "tauc_gap_ev": 5.785, "bulk_modulus_gpa": 44.785, "shear_modulus_gpa": 29.681, "electronic_dielectric_constant": 2.349, "hse06_gap_between_levels_at_gamma_ev": 3.848, "failures": [], "structure_from_the_learned_potential": {"cubic_cell_side_angstrom": 11.225, "positions_angstrom": {"Al": [[4.119, 0.853, 1.923], [5.353, 5.907, 1.843], [4.856, 3.085, 6.648]], "B": [[6.361, 1.604, 0.65], [2.318, 3.453, 6.26], [10.518, 4.309, 3.091], [8.262, 2.049, 10.318], [8.568, 4.086, 4.515]], "N": [[9.182, 0.927, 10.231], [10.924, 7.408, 10.555], [4.93, 8.016, 5.263], [8.932, 6.94, 2.995], [10.31, 9.667, 9.864], [0.013, 5.451, 3.647], [5.107, 10.593, 2.433], [1.978, 4.211, 5.233], [2.598, 6.761, 4.051], [7.831, 3.068, 5.267]], "O": [[9.435, 5.502, 0.69], [7.892, 8.292, 5.77], [3.893, 10.801, 5.526], [6.407, 6.933, 7.308], [11.129, 2.684, 9.358], [8.242, 10.399, 8.411], [4.38, 6.016, 0.406], [8.136, 0.807, 6.478], [5.604, 1.7, 5.66], [2.271, 4.593, 2.48], [7.261, 4.507, 7.715], [3.197, 8.881, 7.248], [5.799, 9.539, 6.924], [7.769, 9.947, 11.049], [9.214, 3.932, 3.356], [2.823, 0.233, 0.589], [8.762, 5.135, 5.421], [3.219, 7.15, 9.407], [4.87, 7.708, 2.618], [10.395, 5.196, 9.432], [7.135, 0.443, 4.091], [3.346, 2.251, 6.002], [2.813, 9.278, 3.076], [8.651, 3.289, 9.897], [10.472, 0.592, 7.929], [7.775, 7.584, 0.709], [10.387, 7.522, 5.315], [9.627, 3.593, 7.436], [5.044, 1.849, 0.873], [3.708, 1.394, 3.53], [2.78, 1.888, 9.664], [0.695, 0.592, 10.451], [9.859, 9.24, 1.278], [9.667, 7.803, 7.834], [5.025, 4.801, 6.523], [6.957, 1.963, 10.715], [2.215, 3.523, 7.622], [1.163, 9.364, 0.62], [11.145, 3.438, 2.24], [0.773, 5.029, 0.307], [0.299, 8.088, 3.159], [4.944, 5.517, 3.556], [5.347, 5.621, 9.18], [9.797, 9.933, 6.289], [7.134, 0.967, 1.603], [2.678, 9.725, 9.664], [3.134, 4.505, 9.855], [4.703, 2.852, 8.33], [0.978, 8.219, 8.316], [6.969, 5.39, 1.69], [7.611, 9.689, 2.458], [1.865, 2.596, 0.806], [3.779, 9.037, 0.689]], "Si": [[10.339, 6.936, 3.777], [10.723, 8.193, 9.004], [6.745, 11.023, 2.648], [1.227, 3.955, 1.427], [8.34, 4.083, 6.611], [9.179, 11.067, 7.252], [8.791, 10.501, 9.938], [8.242, 9.054, 1.123], [4.279, 9.177, 2.223], [1.829, 8.068, 3.419], [6.389, 8.136, 6.273], [10.676, 5.775, 10.931], [9.939, 3.726, 9.018], [1.978, 1.441, 10.943], [2.574, 9.858, 0.028], [4.056, 1.119, 5.047], [7.274, 1.476, 5.301], [9.434, 8.342, 6.292], [4.02, 5.854, 10.078], [2.543, 8.422, 8.666], [10.712, 1.119, 9.469], [8.309, 6.289, 1.622], [3.234, 3.223, 8.871], [1.718, 5.149, 3.952], [4.361, 6.9, 4.088], [5.931, 5.454, 7.699], [10.902, 8.94, 0.103], [4.331, 9.384, 6.223]]}}, "structure_relaxed_by_dft": {"cubic_cell_side_angstrom": 11.201, "positions_angstrom": {"Al": [[4.092, 0.86, 1.919], [5.339, 5.876, 1.864], [4.856, 3.091, 6.636]], "B": [[6.341, 1.625, 0.64], [2.301, 3.46, 6.273], [10.485, 4.291, 3.065], [8.245, 2.066, 10.281], [8.525, 4.1, 4.481]], "N": [[9.156, 0.933, 10.21], [10.908, 7.391, 10.541], [4.921, 8.007, 5.257], [8.91, 6.937, 2.951], [10.281, 9.644, 9.839], [0.002, 5.429, 3.62], [5.089, 10.573, 2.432], [1.914, 4.236, 5.277], [2.588, 6.743, 4.055], [7.793, 3.087, 5.255]], "O": [[9.428, 5.472, 0.675], [7.872, 8.249, 5.75], [3.847, 10.79, 5.522], [6.361, 6.973, 7.351], [11.126, 2.675, 9.325], [8.212, 10.377, 8.391], [4.357, 6.002, 0.438], [8.125, 0.822, 6.457], [5.587, 1.698, 5.646], [2.278, 4.557, 2.506], [7.289, 4.558, 7.71], [3.202, 8.841, 7.24], [5.792, 9.562, 6.89], [7.743, 9.918, 11.028], [9.172, 3.925, 3.322], [2.822, 0.211, 0.585], [8.725, 5.163, 5.383], [3.202, 7.104, 9.393], [4.863, 7.676, 2.619], [10.419, 5.19, 9.397], [7.122, 0.455, 4.07], [3.337, 2.286, 5.979], [2.81, 9.249, 3.062], [8.655, 3.291, 9.822], [10.447, 0.593, 7.903], [7.757, 7.546, 0.673], [10.369, 7.509, 5.283], [9.642, 3.618, 7.378], [5.021, 1.858, 0.877], [3.682, 1.412, 3.518], [2.796, 1.846, 9.641], [0.689, 0.582, 10.429], [9.828, 9.229, 1.279], [9.633, 7.768, 7.816], [5.036, 4.808, 6.528], [6.943, 2.018, 10.692], [2.228, 3.52, 7.641], [1.157, 9.344, 0.631], [11.122, 3.411, 2.225], [0.797, 5.022, 0.324], [0.297, 8.048, 3.122], [4.942, 5.487, 3.579], [5.346, 5.591, 9.196], [9.774, 9.903, 6.273], [7.116, 0.96, 1.578], [2.658, 9.683, 9.64], [3.147, 4.462, 9.877], [4.721, 2.841, 8.317], [0.968, 8.169, 8.285], [6.949, 5.352, 1.679], [7.572, 9.646, 2.457], [1.879, 2.576, 0.804], [3.777, 8.99, 0.684]], "Si": [[10.308, 6.914, 3.748], [10.693, 8.164, 8.984], [6.73, 11.0, 2.631], [1.243, 3.932, 1.434], [8.333, 4.111, 6.585], [9.15, 11.044, 7.231], [8.76, 10.479, 9.921], [8.215, 9.011, 1.124], [4.279, 9.149, 2.216], [1.821, 8.048, 3.414], [6.37, 8.139, 6.271], [10.678, 5.759, 10.906], [9.952, 3.731, 8.963], [1.979, 1.418, 10.919], [2.57, 9.813, 0.029], [4.028, 1.131, 5.038], [7.256, 1.482, 5.281], [9.412, 8.31, 6.273], [4.012, 5.827, 10.085], [2.532, 8.378, 8.643], [10.686, 1.113, 9.444], [8.286, 6.254, 1.594], [3.254, 3.194, 8.878], [1.703, 5.137, 3.964], [4.352, 6.876, 4.097], [5.935, 5.472, 7.712], [10.872, 8.923, 0.109], [4.314, 9.377, 6.211]]}}, "notes_on_the_results": {"known_limit": "Over the 6 cells of amorphous Si₇₈B₁₂Al₁₀ oxynitride with 16% N, 4 of the 26 B atoms have only two neighbours. The learned potential's fast quench often leaves such atoms, so boron's coordination here, and the properties that depend on it, needn't be a real glass's."}, "run_times": ["melt and quench on the learned potential PET-MAD-S 1.6 (with VASP's single points, to correct its pressure), 6 runs (99 atoms): 3,047 to 6,303 s each on 4 vCPUs (AMD EPYC, Intel Xeon).", "r²SCAN+rVV10 relaxation in VASP, 6 runs (99 atoms): 192 to 398 s each on 16 vCPUs (AMD EPYC, Intel Xeon).", "r²SCAN response to a field in VASP, 4 runs (99 atoms): 601 to 1,418 s each on 16 vCPUs (AMD EPYC, Intel Xeon).", "r²SCAN response to a field in VASP (again, by damped steps, as the Born charges had missed their sum rule), 3 runs (99 atoms): 1,471 to 1,995 s each on 16 vCPUs (AMD EPYC, Intel Xeon).", "r²SCAN+rVV10 force constants in VASP, 4 runs (99 atoms): 448 to 812 s each on 16 vCPUs (AMD EPYC, Intel Xeon).", "r²SCAN+rVV10 elastic constants in VASP, 6 runs (99 atoms): 485 to 798 s each on 16 vCPUs (AMD EPYC, Intel Xeon).", "HSE06 levels in VASP, 4 runs (99 atoms): 105 to 189 s each on 16 vCPUs (AMD EPYC, Intel Xeon).", "r²SCAN optical spectrum in VASP, 4 runs (99 atoms): 301 to 621 s each on 16 vCPUs (AMD EPYC)."]}